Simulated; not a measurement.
{"formula": "Ba7Sb3O2", "space_group": "I4/mmm", "property": "electric field gradients and quadrupole couplings", "method": {"name": "r²SCAN+rVV10", "program": "dft", "known_error": "In our tests on 74 crystals, 83 quadrupole couplings of various elements lay typically 10% from the measured ones, and within 25% four times in five, though small ones can be far off."}, "notes": ["The gradients are for atoms at rest. Vzz is the tensor's principal value of largest size. A coupling is the size of eQVzz/h, for the isotope's tabulated quadrupole moment Q (Stone, IAEA, INDC(NDS)-0833, 2021). A site's number counts its element's sites in the structure's order.", "Spin–orbit coupling is left out, which can move the gradients at and beside Sb. In our tests it moved some heavy elements' by next to nothing, and Bi's in Bi₂Se₃ by over half."], "caution": "Some of these results are doubtful; see the notes after them.", "structure": {"cell": {"a": 5.317, "c": 28.766}, "sites": [["Ba", "2a", 0, 0, 0], ["Ba", "4e", 0, 0, 0.2005], ["Ba", "8g", 0, 0.5, 0.0954], ["Sb", "2b", 0, 0, 0.5], ["Sb", "4e", 0, 0, 0.3214], ["O", "4e", 0, 0, 0.0945]], "relaxed_in": "r²SCAN+rVV10", "starting_structure": "a calculated one from the Alexandria database"}, "values": {"sites": {"Ba1": {"Vzz_1e21_V_per_m2": -13.2, "asymmetry": 0.0, "isotope": "137Ba", "quadrupole_coupling_size_MHz": 75.3, "highest_NQR_line_MHz": 37.7}, "Ba2": {"Vzz_1e21_V_per_m2": -3.49, "asymmetry": 0.0, "isotope": "137Ba", "quadrupole_coupling_size_MHz": 19.9, "highest_NQR_line_MHz": 9.97}, "Ba3": {"Vzz_1e21_V_per_m2": -16.8, "asymmetry": 0.06, "isotope": "137Ba", "quadrupole_coupling_size_MHz": 96.1, "highest_NQR_line_MHz": 48.1}, "Sb1": {"Vzz_1e21_V_per_m2": -1.44, "asymmetry": 0.0, "Vzz_axis": "along c", "isotope": "121Sb", "quadrupole_coupling_size_MHz": 18.9, "highest_NQR_line_MHz": 5.67}, "Sb2": {"Vzz_1e21_V_per_m2": -5.79, "asymmetry": 0.0, "Vzz_axis": "along c (towards a neighbouring Ba)", "isotope": "121Sb", "quadrupole_coupling_size_MHz": 76.1, "highest_NQR_line_MHz": 22.8}, "O": {"Vzz_1e21_V_per_m2": 2.54, "asymmetry": 0.0, "isotope": "17O", "quadrupole_coupling_size_MHz": 1.57, "highest_NQR_line_MHz": 0.472}}}, "ground_state": {"method": "r²SCAN+rVV10", "program": "dft", "energy_above_hull_meV_per_atom": 17, "magnetic_order": "none"}, "notes_on_the_results": {"notes": ["At Sb1, a coarser mesh of k-points changes the gradient by 10%.", "By Löwdin's projections, Sb1's p orbital along the axis of Vzz holds 1.30 electrons, and the two across it 1.29 each on average; Sb2's p orbital along the axis of Vzz holds 1.34 electrons, and the two across it 1.32 each on average. These counts move charge from anions to cations, so they compare only between sites with like neighbours, and to about 0.03 electron. In our tests an imbalance of under 0.2 electron followed the gradient poorly.", "At Ba1, Ba2, Ba3 and O, a coarser mesh of k-points may change the gradient by up to a quarter, or by 0.04 × 10²¹ V/m² where it is small."]}, "run_times": {"this_property": ["r²SCAN+rVV10 single point with electric field gradients, 2 runs (12 atoms): 14 s (256 k-points) and 18 s (576 k-points) on 16 vCPUs (AMD EPYC).", "r²SCAN+rVV10 single point (12 atoms, 256 k-points): 16 s on 16 vCPUs (AMD EPYC).", "Together these used 13 vCPU-minutes."]}}